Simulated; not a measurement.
{"series": "Guests making the same hops into vacancies of amorphous TaC, in which only the guest changes", "guest": "B", "host": "amorphous TaC", "what": "One B atom on a site of Ta, hopping into a vacancy of that site's element beside it. A real glass needn't diffuse by vacancies, which can close up, above all when it's warm.", "method": "Plane-wave PAW DFT in our DFT code, in neutral cells at the host's own lattice, with a Gaussian smearing of 0.1 eV and no vibrational terms. r²SCAN relaxed the atoms to about 0.025 eV/Å, and ran climbing-image elastic bands to 0.06, at the one k-point (¼, ¼, ¼) and without the program's default test that a top has only one unstable direction. Its energies are single points with a search for lower electronic states, on a shifted 2×2×2 mesh, with a smooth cutoff centred on 510 eV, and are extrapolated to no smearing. PBEsol and RPBE have the same structures, scaled to the host's volume in that functional, with no relaxation or search of their own, so a very low barrier can come out negative. They start from r²SCAN's state, or for a foreign guest from V to Ni afresh, with a moment on it.", "search": "The learned potential PET-MAD-S 1.6 tried 24 random vacancies, each with up to three of its nearest like atoms. 20 stayed open at both ends of a hop with a barrier, and each took its easiest such hop. r²SCAN ran 12 of them for the host's own atom, and these are among those that it confirmed. So they aren't a fair sample of all its sites, and probably favour that atom over a guest. A guest starts from that atom's band. The potential also relaxed three bowed paths for it, and r²SCAN ran the lowest that went another way, if that was about as low. Other neighbours' hops, and the vacancy's way back round the guest, weren't tried.", "definitions": "The substitution energy is that of exchanging a host atom for the guest, with both elements as reservoirs. It and the binding count from any lower state to which the host relaxed once its atom was put back (host_settled_by_eV). A vacancy's formation energy is against its own element too. The binding is positive where the guest makes the vacancy cheaper to form. The barrier is the path's top over its start. The activation over the host's own atom is the guest's barrier, less that atom's on the same hop and less the binding. An element's reference is its crystal, relaxed in each functional: α-rhombohedral B; body-centred cubic Ta. A rate is (kT/h) exp(−barrier/kT), with that prefactor assumed, for a guest that is already at the start. It ignores the hop back, and so is no rate of diffusion. Neighbours lie within 0.45 Å of the sum of the two covalent radii. Charges and volumes are Bader's, and are null where the program warned of unstable basins at or beside the guest, and for Be, whose charges proved erratic. Moments are Hirshfeld's, and in a host that is otherwise no magnet a small one on the cell alone may be an artefact. atoms_near lists those within 3.6 Å of the guest, by their x, y and z from it in Å. band is at the one k-point, and gives each image's distance of the guest from its start in Å, and its energy in eV. Of the other bands, an unfinished one was usually stopped as too high, so its top is no saddle, and one to no well ends under 0.05 eV below its top. band's_warnings are the program's own codes. estimated_change_at_a_relaxed_volume_eV comes from the pressures and the bulk modulus, and isn't included in any value.", "lab_check": "This sort of host hasn't been checked. In metallic glasses, changes between guests in the main method's mean activation over the host's own atom missed those in measured activation energies of diffusion by 105% of their size.", "known_errors": "Sites differ, and one guest's barriers in one host scatter by a median 60% of their mean. A missed path leaves a barrier too high. Twice as many bowed paths from another seed moved 48 barriers by a mean of 0.000 eV (0.0% of their mean size). Going from the one k-point to the mesh moved 1309 barriers of voids and vacancies by a mean of 0.05 eV (5% of their mean size), and a 3×3×3 mesh then moved 16 voids' barriers by a mean of 0.02 eV (1% of their mean size). VASP's r²SCAN, on the same structures, differed from 23 barriers by a mean of 0.005 eV (0.5% of their mean size). The test of a top's order left 13 voids' barriers unchanged, 12 of them in metallic glasses. Three more, in trial cells of nitrides, gave no comparison, as the repeat found a lower start. No larger cell was tried.", "the_host": {"cells": "3 periodic cells with no surface, chosen from four or five for a low energy and no strong Bragg peak, though so small a cell can be partly ordered or demixed. Learned potentials quenched them from the melt (NEP89, under 1 GPa, at about 800 K/ps; PET-MAD-S 1.6 at about 400 K/ps). The learned PET-MAD-S 1.6 annealed each briefly and kept whichever of 440 or more local disturbances, swaps of unlike atoms among them, lowered it, and r²SCAN relaxed it to about zero stress. Such a glass can still settle further, and a deposited film can be more porous, less pure or crystalline.", "atoms_in_a_cell": {"C": 56, "Ta": 56}, "in_r²SCAN_without_spin": {"density_g_cm3": 13.17, "one_cell's_rough_bulk_modulus_GPa": 240, "states_at_the_Fermi_level_per_eV_and_atom": 0.29, "mean_Bader_charges_e": {"C": -1.66, "Ta": 1.66}}}, "over_the_hops": {"on_Ta_sites": {"substitution_energy_eV": {"count": 4, "mean": {"r²SCAN": 2.93, "PBEsol": 3.1, "RPBE": 2.74}, "r²SCAN's_range": [2.37, 3.44], "r²SCAN's_standard_error": 0.24, "methods'_agreement_beyond_0.05_eV": {"on_each_member's_sign": {"agree": 4, "disagree": 0}, "on_each_pair's_order": {"agree": 4, "disagree": 1, "too_close_to_tell": 1}}}, "binding_to_the_vacancy_eV": {"count": 3, "mean": {"r²SCAN": 0.02, "PBEsol": -0.07, "RPBE": 0.04}, "r²SCAN's_range": [-0.52, 0.58], "r²SCAN's_standard_error": 0.32, "methods'_agreement_beyond_0.05_eV": {"on_each_member's_sign": {"agree": 2, "disagree": 0, "too_close_to_tell": 1}, "on_each_pair's_order": {"agree": 3, "disagree": 0}}}, "barrier_eV": {"count": 3, "mean": {"r²SCAN": 0.98, "PBEsol": 0.9, "RPBE": 0.96}, "r²SCAN's_range": [0.35, 1.48], "r²SCAN's_standard_error": 0.33, "methods'_agreement_beyond_0.05_eV": {"on_each_member's_sign": {"agree": 3, "disagree": 0}, "on_each_pair's_order": {"agree": 3, "disagree": 0}}}, "activation_over_the_host's_own_atom_eV": {"count": 3, "mean": {"r²SCAN": -0.61, "PBEsol": -0.67, "RPBE": -0.59}, "r²SCAN's_range": [-0.95, -0.27], "r²SCAN's_standard_error": 0.2, "methods'_agreement_beyond_0.05_eV": {"on_each_member's_sign": {"agree": 3, "disagree": 0}, "on_each_pair's_order": {"agree": 2, "disagree": 1}}}}}, "hops": [{"hop": 1, "cell": 1, "between_sites_of": "Ta", "no_barrier": "From both sites the guest relaxed to within 1 Å of one place, so it makes no hop between them.", "left_the_site": "With no vacancy beside it, the guest slid 1.1 Å off the site.", "no_binding": "The guest's places with and without the vacancy are 1.8 Å apart, so the difference between two sites would count as binding.", "doubts": ["At the start, the guest lies over 1 Å from its place in the hop of the host's own atom."], "substitution_energy_eV": {"r²SCAN": 3.2, "PBEsol": 3.55, "RPBE": 3.11}, "barrier_of_the_host's_own_atom_eV": {"r²SCAN": 0.95, "PBEsol": 1.05, "RPBE": 0.99}, "in_r²SCAN": {"with_no_vacancy": {"distance_from_the_site_Å": 1.1, "neighbours": {"C": {"count": 2, "shortest_Å": 1.61, "mean_Å": 1.63}, "Ta": {"count": 4, "shortest_Å": 2.32, "mean_Å": 2.48}}, "charge_e": 0.6, "volume_Å³": 7.8, "moment_μB": 0.0}, "at_the_start": {"neighbours": {"C": {"count": 2, "shortest_Å": 1.44, "mean_Å": 1.44}, "Ta": {"count": 2, "shortest_Å": 2.75, "mean_Å": 2.77}}, "charge_e": 1.89, "volume_Å³": 4.3, "moment_μB": 0.0, "atoms_near": "C 0.13 0.65 1.28; C -0.02 -0.58 -1.32; Ta -1.05 -2.49 -0.53; Ta -1.90 0.05 2.05; Ta 1.12 -0.66 2.78; C -1.22 2.12 -2.05; Ta 1.20 -1.73 -2.43; C -3.02 0.99 0.54; C -2.37 -1.89 1.16; C -2.13 1.12 -2.22; C 2.87 -0.55 1.60; Ta 0.08 2.22 2.61; C 1.10 -3.19 -0.81; Ta 2.39 -2.47 0.76; C 2.18 2.50 -1.20; Ta -0.36 0.68 -3.49"}}}, {"hop": 2, "cell": 2, "between_sites_of": "Ta", "left_the_site": "With no vacancy beside it, the guest slid 1.1 Å off the site.", "doubts": ["At the start, the guest lies over 1 Å from its place in the hop of the host's own atom.", "Some of these results are doubtful; see the notes after them."], "barrier_eV": {"r²SCAN": 0.35, "PBEsol": 0.41, "RPBE": 0.36}, "end_over_start_eV": {"r²SCAN": -0.73, "PBEsol": -0.19, "RPBE": -0.63}, "substitution_energy_eV": {"r²SCAN": 2.37, "PBEsol": 2.4, "RPBE": 2.2}, "binding_to_the_vacancy_eV": {"r²SCAN": -0.52, "PBEsol": -0.61, "RPBE": -0.52}, "activation_over_the_host's_own_atom_eV": {"r²SCAN": -0.61, "PBEsol": -0.45, "RPBE": -0.54}, "barrier_of_the_host's_own_atom_eV": {"r²SCAN": 1.48, "PBEsol": 1.48, "RPBE": 1.42}, "vacancy's_formation_energy_with_no_guest_eV": {"r²SCAN": 2.58, "PBEsol": 2.63, "RPBE": 2.32}, "log10_of_the_hop's_rate_per_s": {"100 °C": {"r²SCAN": 8.2, "PBEsol": 7.3, "RPBE": 8.0, "spread": 0.9}, "400 °C": {"r²SCAN": 10.5, "PBEsol": 10.1, "RPBE": 10.5, "spread": 0.4}}, "in_r²SCAN": {"with_no_vacancy": {"distance_from_the_site_Å": 1.1, "neighbours": {"C": {"count": 3, "shortest_Å": 1.57, "mean_Å": 1.64}, "Ta": {"count": 4, "shortest_Å": 2.27, "mean_Å": 2.49}}, "charge_e": 1.44, "volume_Å³": 4.4, "moment_μB": 0.0}, "at_the_start": {"neighbours": {"C": {"count": 3, "shortest_Å": 1.56, "mean_Å": 1.63}, "Ta": {"count": 2, "shortest_Å": 2.25, "mean_Å": 2.45}}, "charge_e": 1.67, "volume_Å³": 4.1, "moment_μB": 0.0, "atoms_near": "C 0.03 -1.18 1.01; C 1.55 0.56 -0.05; C -1.14 1.02 -0.70; Ta 0.27 2.12 0.71; Ta 2.19 -1.44 0.36; C -1.36 1.38 2.24; Ta -1.32 -2.75 0.53; Ta 1.95 1.42 -2.04; C 0.79 -0.03 -3.25; C -1.13 -2.84 -1.52; C -3.02 -1.61 0.41; C -1.44 0.31 3.13; Ta -2.56 2.35 0.40; Ta 0.53 -1.65 3.06; Ta -2.74 0.77 -2.19"}, "at_the_top": {"neighbours": {"C": {"count": 2, "shortest_Å": 1.5, "mean_Å": 1.53}, "Ta": {"count": 3, "shortest_Å": 2.31, "mean_Å": 2.71}}, "charge_e": 1.62, "volume_Å³": 4.6, "moment_μB": 0.0, "atoms_near": "C 0.44 -1.04 0.99; C -0.78 1.10 -0.78; C 2.14 0.67 -0.10; Ta 0.75 2.08 0.65; C -0.94 1.45 2.21; Ta -0.90 -2.66 0.51; Ta 2.63 -1.33 0.32; C -2.60 -1.53 0.39; C -0.70 -2.77 -1.54; Ta -2.17 2.42 0.38; C -1.00 0.37 3.10; Ta -2.40 0.84 -2.26; Ta 2.42 1.47 -2.04; C 1.23 0.04 -3.26; Ta 0.94 -1.55 3.04"}, "moving_most_across_the_top": "the guest", "at_the_end": {"neighbours": {"C": {"count": 3, "shortest_Å": 1.52, "mean_Å": 1.56}, "Ta": {"count": 3, "shortest_Å": 2.56, "mean_Å": 2.59}}, "charge_e": 1.92, "volume_Å³": 2.9, "moment_μB": 0.0}, "jump_Å": 2.07, "neighbours_left_behind": 3, "other_atoms_that_moved_over_1_Å": [], "band": [[0.0, 0.0], [0.4, 0.32], [1.2, 0.04], [1.5, 0.09], [1.9, -0.45], [2.2, -0.47], [2.0, -0.43], [2.0, -0.35], [2.1, -0.78]], "other_bands'_tops_eV": ["0.60"], "moved_with_spin": false, "rise_in_the_cell's_pressure_from_start_to_top_GPa": 0.11, "estimated_change_at_a_relaxed_volume_eV": {"barrier": 0.01}}, "notes_on_the_results": {"doubts": ["At the end, the guest lies over 1 Å from its place in the hop of the host's own atom."]}}, {"hop": 3, "cell": 2, "between_sites_of": "Ta", "left_the_site": "With no vacancy beside it, the guest slid 1.0 Å off the site.", "doubts": ["At the start, the guest lies over 1 Å from its place in the hop of the host's own atom."], "barrier_eV": {"r²SCAN": 1.12, "PBEsol": 0.93, "RPBE": 1.13}, "end_over_start_eV": {"r²SCAN": -1.06, "PBEsol": -0.91, "RPBE": -0.93}, "substitution_energy_eV": {"r²SCAN": 3.44, "PBEsol": 3.21, "RPBE": 3.06}, "binding_to_the_vacancy_eV": {"r²SCAN": 0.58, "PBEsol": 0.35, "RPBE": 0.58}, "activation_over_the_host's_own_atom_eV": {"r²SCAN": -0.95, "PBEsol": -0.89, "RPBE": -0.85}, "barrier_of_the_host's_own_atom_eV": {"r²SCAN": 1.49, "PBEsol": 1.47, "RPBE": 1.4}, "vacancy's_formation_energy_with_no_guest_eV": {"PBEsol": 3.8, "RPBE": 3.34}, "log10_of_the_hop's_rate_per_s": {"100 °C": {"r²SCAN": -2.3, "PBEsol": 0.3, "RPBE": -2.4, "spread": 2.7}, "400 °C": {"r²SCAN": 4.7, "PBEsol": 6.1, "RPBE": 4.7, "spread": 1.4}}, "in_r²SCAN": {"with_no_vacancy": {"distance_from_the_site_Å": 1.0, "neighbours": {"C": {"count": 3, "shortest_Å": 1.59, "mean_Å": 1.59}, "Ta": {"count": 4, "shortest_Å": 2.4, "mean_Å": 2.61}}, "charge_e": 1.75, "volume_Å³": 4.0, "moment_μB": 0.0}, "at_the_start": {"neighbours": {"C": {"count": 2, "shortest_Å": 1.47, "mean_Å": 1.49}, "Ta": {"count": 3, "shortest_Å": 2.29, "mean_Å": 2.62}}, "charge_e": 1.51, "volume_Å³": 6.6, "moment_μB": 0.0, "atoms_near": "C 1.20 -0.37 0.77; C -0.86 -0.79 -0.97; Ta 0.74 -2.14 -0.33; Ta -2.13 0.90 -1.42; Ta -2.12 -1.77 0.69; C -1.75 -0.38 2.24; Ta 0.43 -1.51 2.64; Ta -0.15 -0.98 -2.96; C -0.90 2.63 -1.42; C -0.34 -3.02 1.30; C 1.59 -1.89 -2.23; Ta -0.37 1.34 3.15; Ta 3.07 -1.28 1.08; C -1.52 2.63 1.79; Ta -3.06 1.21 1.30"}, "at_the_top": {"neighbours": {"C": {"count": 2, "shortest_Å": 1.57, "mean_Å": 1.59}, "Ta": {"count": 1, "shortest_Å": 2.6, "mean_Å": 2.6}}, "charge_e": 1.71, "volume_Å³": 4.9, "moment_μB": 0.0}, "moving_most_across_the_top": "the guest", "at_the_end": {"neighbours": {"C": {"count": 3, "shortest_Å": 1.51, "mean_Å": 1.6}, "Ta": {"count": 2, "shortest_Å": 2.42, "mean_Å": 2.67}}, "charge_e": 1.88, "volume_Å³": 3.2, "moment_μB": 0.0}, "jump_Å": 2.53, "neighbours_left_behind": 4, "other_atoms_that_moved_over_1_Å": [], "band": [[0.0, 0.0], [0.2, 0.36], [0.6, 0.52], [1.0, 0.76], [1.5], [1.7, 1.15], [1.5, 0.18], [1.5, 0.04], [1.8, -1.18], [1.9, -1.22], [2.5, -1.05]], "band's_warnings": ["neb_end_point"], "other_bands'_tops_eV": ["1.27"], "moved_with_spin": false, "rise_in_the_cell's_pressure_from_start_to_top_GPa": -1.32, "estimated_change_at_a_relaxed_volume_eV": {"barrier": -0.06}}}, {"hop": 4, "cell": 3, "between_sites_of": "Ta", "left_the_site": "With no vacancy beside it, the guest slid 1.3 Å off the site.", "doubts": ["At the start, the guest lies over 1 Å from its place in the hop of the host's own atom.", "Some of these results are doubtful; see the notes after them."], "barrier_eV": {"r²SCAN": 1.48, "PBEsol": 1.35, "RPBE": 1.4}, "end_over_start_eV": {"r²SCAN": -0.31, "PBEsol": -0.51, "RPBE": -0.35}, "substitution_energy_eV": {"r²SCAN": 2.69, "PBEsol": 3.22, "RPBE": 2.6}, "binding_to_the_vacancy_eV": {"r²SCAN": -0.02, "PBEsol": 0.06, "RPBE": 0.05}, "activation_over_the_host's_own_atom_eV": {"r²SCAN": -0.27, "PBEsol": -0.67, "RPBE": -0.37}, "barrier_of_the_host's_own_atom_eV": {"r²SCAN": 1.77, "PBEsol": 1.96, "RPBE": 1.72}, "vacancy's_formation_energy_with_no_guest_eV": {"r²SCAN": 3.44, "PBEsol": 4.07, "RPBE": 3.24}, "log10_of_the_hop's_rate_per_s": {"100 °C": {"r²SCAN": -7.1, "PBEsol": -5.3, "RPBE": -6.0, "spread": 1.8}, "400 °C": {"r²SCAN": 2.1, "PBEsol": 3.0, "RPBE": 2.7, "spread": 0.9}}, "in_r²SCAN": {"with_no_vacancy": {"distance_from_the_site_Å": 1.3, "neighbours": {"C": {"count": 1, "shortest_Å": 1.48, "mean_Å": 1.48}, "Ta": {"count": 4, "shortest_Å": 2.2, "mean_Å": 2.38}}, "charge_e": 0.0, "volume_Å³": 10.4, "moment_μB": 0.0}, "at_the_start": {"neighbours": {"C": {"count": 1, "shortest_Å": 1.46, "mean_Å": 1.46}, "Ta": {"count": 3, "shortest_Å": 2.2, "mean_Å": 2.42}}, "charge_e": 0.25, "volume_Å³": 11.1, "moment_μB": 0.0}, "at_the_top": {"neighbours": {"C": {"count": 1, "shortest_Å": 1.45, "mean_Å": 1.45}, "Ta": {"count": 3, "shortest_Å": 2.14, "mean_Å": 2.52}}, "charge_e": 0.56, "volume_Å³": 9.8, "moment_μB": 0.0, "atoms_near": "C -0.45 1.38 0.07; Ta -0.14 0.53 2.07; Ta 0.03 -2.20 1.01; C 1.66 -1.94 -0.35; C -1.29 -2.39 -0.59; Ta 2.63 -0.70 1.23; C -1.55 -1.26 2.25; Ta -2.87 -1.20 0.48; C 1.26 -1.16 2.69; C 1.85 0.18 -2.81; Ta -0.93 3.06 1.35; C -1.55 1.26 -2.84; Ta -1.41 2.96 -1.38"}, "moving_most_across_the_top": "the guest", "at_the_end": {"neighbours": {"C": {"count": 2, "shortest_Å": 1.48, "mean_Å": 1.5}, "Ta": {"count": 3, "shortest_Å": 2.35, "mean_Å": 2.6}}, "charge_e": 1.35, "volume_Å³": 6.4, "moment_μB": 0.0}, "jump_Å": 2.91, "neighbours_left_behind": 3, "other_atoms_that_moved_over_1_Å": [], "band": [[0.0, 0.0], [0.1, 0.13], [0.8, 0.82], [1.6, 1.48], [2.4, 0.85], [2.8, 0.28], [2.9, -0.38]], "other_bands'_tops_eV": ["1.48"], "moved_with_spin": false, "rise_in_the_cell's_pressure_from_start_to_top_GPa": 0.33, "estimated_change_at_a_relaxed_volume_eV": {"barrier": -0.02}}, "notes_on_the_results": {"doubts": ["At the end, the guest lies over 1 Å from its place in the hop of the host's own atom."]}}], "run_times": ["r²SCAN relaxations and elastic bands in our DFT code, for a hop into a vacancy, 4 runs (111 atoms): 25 to 54 s each on one H200.", "searches for lower electronic states, and single points in r²SCAN, PBEsol and RPBE, in our DFT code, 6 runs (111 to 112 atoms): 33 to 118 s each on one H200.", "a search for paths on the learned potential PET-MAD-S 1.6, 4 runs (111 atoms): 53 to 1,166 s each on 4 vCPUs (AMD EPYC).", "r²SCAN relaxations and elastic bands in our DFT code, for a hop into a vacancy, 4 runs (111 atoms): 20 to 115 s each on one H100.", "searches for lower electronic states, and single points in r²SCAN, PBEsol and RPBE, in our DFT code, 9 runs (111 to 112 atoms): 33 to 113 s each on one H100.", "r²SCAN relaxations in our DFT code, of a guest on the host's site, 4 runs (112 atoms): 312 to 1,149 s each on 8 vCPUs (AMD EPYC, Intel Xeon).", "r²SCAN relaxation of an element's crystal in our DFT code, 2 runs (1 to 12 atoms): 8 to 11 s each on 8 vCPUs (AMD EPYC).", "PBEsol relaxation of an element's crystal in our DFT code, 2 runs (1 to 12 atoms): 7 to 8 s each on 8 vCPUs (AMD EPYC).", "RPBE relaxation of an element's crystal in our DFT code, 2 runs (1 to 12 atoms): 7 to 9 s each on 8 vCPUs (AMD EPYC)."]}